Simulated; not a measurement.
{"formula": "Ca3Au3Sn2", "space_group": "Cmcm", "property": "optical response and colour of a metal", "method": {"name": "r²SCAN", "program": "dft", "known_error": "In our tests on 21 metals, its reflectance near 633 nm missed the measured one by 4 percentage points in the median, but by 19 to 28 in copper, TiN and AuAl₂, and in an earlier test by 38 in VN."}, "notes": ["The spectrum is that of independent particles, without local fields or spin–orbit coupling. The free electrons' damping isn't calculated, but taken as 0.1 eV. The transitions between bands are smeared by 0.1 eV, and their lifetimes, which would smooth peaks and dips, are left out.", "A reflectance is a flat surface's at normal incidence, and the colour is that of its mirror reflection in daylight. They and ε are means over polarisations. The film is free-standing and has that mean ε, and the sunlight is AM1.5G. The sphere is far smaller than the wavelength, and a value for a range is a mean over photon energy.", "r²SCAN puts the filled d bands of Au too high, so any transitions from them begin too low, in a true metal by some tenths of an eV.", "The lowest plasmon is taken as the first energy at which ε₁ rises through zero with an ε₂ under 2, or under 5 if that zero is sharp. The strongest peak of energy loss can lie far higher. Over 8 eV ε₁ often grazes zero, so the plasmon can be many eV wide, and another zero could have counted. Its energy hasn't been tested against measurement."], "values": {"unscreened_plasma_energy_of_free_electrons_eV": 3.41, "least_unscreened_plasma_energy_over_polarisations_eV": 2.46, "polarisation_of_plasmon_and_onset": "along a", "lowest_plasmon_eV": 11.51, "interband_onset_eV": null, "reflectance_percent": {"450 nm": 51, "550 nm": 57, "633 nm": 57, "650 nm": 57}, "permittivity_at_633_nm": {"ε1": -5.4, "ε2": 17}, "interband_ε2": {"0.5 eV": 63, "0.75 eV": 41, "1 eV": 24, "1.25 eV": 19, "1.5 eV": 21, "2 eV": 16, "3 eV": 7.9, "5 eV": 5.2}, "plasmonic_quality_−ε1/ε2_at_633_nm": 0.32, "colour_CIELAB": {"L*": 80, "a*": -1, "b*": 5, "C*": 5}, "sunlight_absorbed_by_an_opaque_piece_percent": 41, "daylight_through_a_10_nm_film_percent": 31, "width_of_hyperbolic_range_eV": 0.0, "absorption_of_a_small_sphere_in_water_um2_per_um3": {"400 to 700 nm": 24, "700 to 1350 nm": 6.8}, "mean_interband_ε2_from_800_to_2500_nm": 30}, "structure": {"cell": {"a": 4.588, "b": 11.355, "c": 15.249}, "sites": [["Ca", "4c", 0, 0.1256, 0.25], ["Ca", "8f", 0, 0.4217, 0.1061], ["Au", "4c", 0, 0.8482, 0.25], ["Au", "8f", 0, 0.1101, 0.0415], ["Sn", "8f", 0, 0.2862, 0.5991]], "relaxed_in": "r²SCAN", "starting_structure": "a calculated one from the Alexandria database"}, "ground_state": {"method": "r²SCAN", "program": "dft", "energy_above_hull_meV_per_atom": 91, "magnetic_order": "none"}, "notes_on_the_results": {"notes": ["The free electrons' plasma energy is 3.41 eV (4.3 along a, 2.5 along b and 3.2 along c). The plasmon is given for light polarised along a, where the crystal conducts best. That polarisation's ε₁ first rises through zero at 1.75 eV, but with an ε₂ of 11 that is too damped to count as a plasmon. The lowest zero that is sharp, or has little loss, is the plasmon at 11.51 eV.", "For light polarised along a, the ε₂ of the transitions between bands is already over 1 at 0.3 eV, the lowest energy that is looked at, so no onset is given. A clear window, in which it stays under 1 just above the plasmon, is looked for only where the plasmon lies under 5 eV.", "At 633 nm, by axis, ε is 0.80 + 13i along a, −7.2 + 21i along b and −9.9 + 18i along c. Depending on the polarisation, it reflects 45% along a, 62% along b and 65% along c, a contrast of 20 points.", "The absorption of a small sphere of it in water has no strong, clear peak between 0.5 and 5 eV, but rises to 84 μm² per μm³ by 5 eV. The sphere's plasmon needs ε₁ near −3.5 and a small ε₂.", "From 0.87 eV to 1.68 eV, ε₁ is negative for one polarisation and positive for another, and that is the widest of several such stretches. But to count as hyperbolic it has to be larger in size than ε₂ in both, and no such range is 0.05 eV wide. Within that stretch it comes nearest at 1.24 eV, where ε is −12 + 11i along a, 13 + 22i along b and −16 + 25i along c."]}, "run_times": {"this_property": ["r²SCAN single point with independent-particle optics (16 atoms, 160 k-points, 40-point k-mesh for the optics, 258 bands, k·p interpolation between the k-points): 2.3 min on 16 vCPUs (Intel Xeon)."]}}